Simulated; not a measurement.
{"formula": "Nb2VB4", "space_group": "Immm", "property": "orbital make-up of the electronic states", "method": {"name": "r²SCAN, with Löwdin's projections of the states", "program": "our DFT code", "known_error": "In our tests on 61 crystals, our DFT code and VASP agreed within 0.05 eV on a centre and 1 point on a share nine times in ten, but another choice of orbitals often changes a share by 10 to 60% of itself, and typically moves a centre by 0.1 eV, or by 0.3 for an early metal's d and 0.7 for a metal's p."}, "notes": ["Our DFT code projects the states on free atoms' orbitals, made orthogonal by Löwdin's method, and our own script averages over energy, so counts and shares are approximate.", "A shell's centre is the mean energy of the middle 80% of its filled states, over all its element's atoms, and its marks are the means around their 10% and 90% points. Its count includes its share of the bonds, so a formally empty shell has one too.", "Energies are from the Fermi level, and states are counted down to −17 eV. A shell may have gaps between its marks, so its centre is a mean and needn't be a level. Weight in a distant band can pull a mark far out, and the centre too.", "Densities of states are of both spins, and are converged to about 5%, except beside narrow peaks and in dips. Those at the Fermi level are averaged over about 0.1 eV, so beside a steep edge they take in its tail.", "The rest of the states lies in shells that aren't named, such as most elements' outer s, or in no orbital, as between the atoms. Most metals' empty p shells aren't projected on, so their neighbours' counts and shares take in part of that weight."], "structure": {"cell": {"a": 3.091, "b": 3.229, "c": 13.889}, "sites": [["Nb", "4i", 0, 0, 0.1834], ["V", "2b", 0, 0.5, 0.5], ["B", "4i", 0, 0, 0.3723], ["B", "4j", 0.5, 0, 0.4385]], "relaxed_in": "r²SCAN", "starting_structure": "a calculated one from the Open Quantum Materials Database"}, "values": {"filled_shells": {"Nb 4d": {"electrons_per_atom": 4.1, "centre_eV": -3.37, "lower_mark_eV": -7.5, "upper_mark_eV": -1.1}, "V 3d": {"electrons_per_atom": 3.8, "centre_eV": -2.88, "lower_mark_eV": -7.0, "upper_mark_eV": -0.4}, "B 2p": {"electrons_per_atom": 2.5, "centre_eV": -5.25, "lower_mark_eV": -9.7, "upper_mark_eV": -2.5}}, "states_at_the_fermi_level_per_eV_per_atom": 0.37, "mean_states_per_eV_per_atom_in_ranges_from_the_fermi_level": {"−1.5 to 0 eV": 0.24, "−0.3 to 0 eV": 0.33, "0 to 0.3 eV": 0.37, "0 to 1.5 eV": 0.5}, "shares_at_the_fermi_level_percent": {"V 3d": 47, "Nb 4d": 41, "B 2p": 9, "the rest": 2}, "states_at_the_fermi_level_per_eV_per_atom_of_its_element": {"Nb 4d": 0.53, "V 3d": 1.22, "B 2p": 0.06}}, "ground_state": {"method": "r²SCAN", "program": "our DFT code", "energy_above_hull_meV_per_atom": 73, "magnetic_order": "none"}, "notes_on_the_results": {"notes": ["Within 1.5 eV of the Fermi level the density of states, per eV and atom and averaged over about 0.1 eV, is highest (0.68) at +0.95 eV. Within 1.5 eV of the Fermi level it is lowest (0.12) at −0.75 eV."]}, "run_times": {"this_property": ["Our DFT code, r²SCAN single point with density of states (7 atoms, 12×12×12 k-mesh, 22×22×22 k-mesh for the density of states): 22 s on 16 vCPUs (AMD EPYC)."]}}